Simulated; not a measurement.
{"formula": "Co3RhSb4", "space_group": "P2/m", "property": "magnetic ground state among collinear orders", "method": {"name": "r²SCAN", "program": "dft", "known_error": "On metals of V to Ni other than oxides and halides in our tests, it told rightly whether a magnet has a net moment or is an antiferromagnet in 82 of 96, made strong magnets' net moments 14% too large on average, and gave moments to 13 of 22 that have no magnetic order. Its competing phases and elements may have used any of our builds. Put on one zero, their energies agreed within 0.13 meV per atom in nine of ten, but about one magnetic run in fifty ended in another state."}, "notes": ["The moments are spins alone, and a site's is that within a sphere whose radius is about 0.4 of its atom's shortest bond.", "A label such as Co1 counts that element's sites, in the structure's order.", "The values with spin–orbit coupling rest on a further run, with no atom moved and the spins started along c. All the others leave it out.", "r²SCAN puts the magnetic metals Cr, Fe and Co too low in energy beside many of their compounds, so one that has been made can seem unstable, most of all where that element is among its competing phases.", "Plain r²SCAN's moments in the antiferromagnetic metals that we tested were about right where the measured ones are large, but 1 to 2 μB too high where those are about 2 μB or less. Plain r²SCAN also gives moments, small or large, to many metals that have no magnetic order."], "caution": "Some of these results are doubtful; see the notes after them.", "structure": {"cell": {"a": 5.279, "b": 3.905, "c": 6.76, "beta": 89.99}, "sites": [["Co", "1a", 0, 0, 0], ["Co", "1d", 0.5, 0, 0], ["Co", "1f", 0, 0.5, 0.5], ["Rh", "1h", 0.5, 0.5, 0.5], ["Sb", "2m", 0.2362, 0, 0.6709], ["Sb", "2n", 0.2456, 0.5, 0.1616]], "relaxed_in": "r²SCAN", "starting_structure": "a calculated one from the Open Quantum Materials Database"}, "values": {"magnetic_order": "antiferromagnetic", "kind_of_order_is_decided_in_this_method": true, "net_moment_μB_per_formula_unit": 0.0, "site_moments_μB": {"Co1": [0.86, -0.86], "Co2": [0.97, -0.97], "Co3": [0.31, -0.31]}, "with_spin_orbit": {"sizes_of_spin_moments_μB": {"Co": {"from": 0.45, "to": 0.93}}}, "without_it_on_the_same_k_points": {"sizes_of_spin_moments_μB": {"Co": {"from": 0.45, "to": 0.93}}}, "list_of_orders": [{"order": "the ground state's order (spins opposed in all of the Co1–Co2 pairs at 2.64 Å, all of the Co1–Co1 pairs at 3.88 Å, all of the Co2–Co2 pairs at 3.88 Å, half of the Co1–Co3 pairs at 3.90 Å, all of the Co1–Co1 pairs at 6.77 Å and all of the Co2–Co2 pairs at 6.77 Å)", "energy_meV_per_magnetic_atom": -5.4}, {"order": "spins opposed in all of the Co1–Co2 pairs at 2.64 Å, none of the Co1–Co1 pairs at 3.88 Å, none of the Co2–Co2 pairs at 3.88 Å, all of the Co1–Co3 pairs at 3.90 Å, none of the Co1–Co1 pairs at 6.77 Å and none of the Co2–Co2 pairs at 6.77 Å", "energy_meV_per_magnetic_atom": 0}, {"order": "spins opposed in all of the Co2–Co2 pairs at 3.88 Å and none at 6.77 Å (0.5 to 0.8 μB on only 2/3 of the Co)", "energy_meV_per_magnetic_atom": 10.1}]}, "ground_state": {"method": "r²SCAN", "program": "dft", "energy_above_hull_meV_per_atom": 106}, "notes_on_the_results": {"notes": ["By their coarse meshes of k-points, the list's energies can be several meV off.", "Spins are opposed in all of the Co1–Co2 pairs at 2.64 Å.", "This is the lowest state found from 17 collinear starts. The list's distances and energies, per magnetic atom, are from rougher runs with fewer k-points, on the structure relaxed from parallel spins. With the two compared states relaxed and with the full k-points, this state lies 8.4 meV per magnetic atom below the state that parallel spins led to. Some spins of a parallel start turned over by themselves, so there is no relaxed parallel state to compare with. The list leaves out further states, from +13.2 up. The atoms that count as magnetic here are 2/3 of the Co."]}}